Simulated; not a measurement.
{"formula": "PtAu2F6", "space_group": "P2_1/c", "property": "orbital make-up of the electronic states", "method": {"name": "r²SCAN+rVV10, with Löwdin's projections of the states", "program": "our DFT code", "known_error": "In our tests on 61 crystals, our DFT code and VASP agreed within 0.05 eV on a centre and 1 point on a share nine times in ten, but another choice of orbitals often changes a share by 10 to 60% of itself, and typically moves a centre by 0.1 eV, or by 0.3 for an early metal's d and 0.7 for a metal's p."}, "notes": ["Our DFT code projects the states on free atoms' orbitals, made orthogonal by Löwdin's method, and our own script averages over energy, so counts and shares are approximate.", "A shell's centre is the mean energy of the middle 80% of its filled states, over all its element's atoms, and its marks are the means around their 10% and 90% points. Its count includes its share of the bonds, so a formally empty shell has one too.", "What a shell has below the lowest energy that is counted, as in the 2s bands of N, O and F, is left out, so its count can be short.", "Energies are from the valence-band top, and states are counted down to −12 eV. A shell may have gaps between its marks, so its centre is a mean and needn't be a level. Weight in a distant band can pull a mark far out, and the centre too.", "The shares of the highest filled and the lowest empty state are means over any states that are degenerate with them. Those within 0.3 eV can differ, since a flatter band nearby can outweigh that state.", "The rest of the states lies in shells that aren't named, such as most elements' outer s, or in no orbital, as between the atoms. Most metals' empty p shells aren't projected on, so their neighbours' counts and shares take in part of that weight.", "These states are calculated without spin–orbit coupling, which would split Au 5d and Pt 5d."], "caution": "The crystal's structure or ground state is in some doubt; see the notes after the results.", "structure": {"cell": {"a": 5.413, "b": 5.523, "c": 8.653, "beta": 98.77}, "sites": [["Pt", "2a", 0, 0, 0], ["Au", "4e", 0.4569, 0.1961, 0.7503], ["F", "4e", 0.0222, 0.5079, 0.7249], ["F", "4e", 0.2152, 0.2135, 0.5328], ["F", "4e", 0.3064, 0.6943, 0.5302]], "relaxed_in": "r²SCAN+rVV10", "starting_structure": "a calculated one from the Alexandria database"}, "values": {"filled_shells": {"Pt 5d": {"electrons_per_atom": 7.4, "centre_eV": -4.72, "lower_mark_eV": -8.2, "upper_mark_eV": -1.6}, "Au 5d": {"electrons_per_atom": 9.6, "centre_eV": -2.34, "lower_mark_eV": -4.9, "upper_mark_eV": -1.2}, "F 2p": {"electrons_per_atom": 5.5, "centre_eV": -5.43, "lower_mark_eV": -7.8, "upper_mark_eV": -2.5}}, "shares_within_0.3_eV_of_the_valence_band_top_percent": {"Au 5d": 73, "F 2p": 18, "Pt 5d": 6, "the rest": 3}, "shares_within_0.3_eV_of_the_conduction_band_bottom_percent": {"Pt 5d": 45, "F 2p": 29, "Au 5d": 6, "the rest": 20}, "shares_of_the_highest_filled_state_percent": {"Au 5d": 80, "F 2p": 18, "the rest": 2}, "shares_of_the_lowest_empty_state_percent": {"Pt 5d": 46, "F 2p": 27, "Au 5d": 7, "the rest": 20}}, "ground_state": {"method": "r²SCAN+rVV10", "program": "our DFT code", "energy_above_hull_meV_per_atom": 66, "magnetic_order": "none"}, "notes_on_the_results": {"notes": ["The remaining notes are on the crystal's structure and ground state.", "The crystal's relaxation moved far from the starting structure.", "In our tests on compounds of Rh, Ir, Pd, Pt or Au with oxygen or a halogen, so narrow a gap in r²SCAN+rVV10 was typically 45 to 65% narrower than HSE06's, which may itself be too wide."]}, "run_times": {"this_property": ["Our DFT code, r²SCAN+rVV10 single point with density of states (18 atoms, 144 k-points, 770-point k-mesh for the density of states): 45 s on 16 vCPUs (AMD EPYC)."]}}